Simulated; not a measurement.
{"formula": "La12SnSi5", "space_group": "Immm", "property": "electric field gradients and quadrupole couplings", "method": {"name": "r²SCAN", "program": "dft", "known_error": "These runs use the DFT code's usual PAW data, as the ground state did."}, "notes": ["The gradients are for atoms at rest. Vzz is the tensor's principal value of largest size. A coupling is the size of eQVzz/h, for the isotope's tabulated quadrupole moment Q (Stone, IAEA, INDC(NDS)-0833, 2021). A site's number counts its element's sites in the structure's order.", "Spin–orbit coupling is left out, which can move the gradients at and beside Sn. In our tests it moved some heavy elements' by next to nothing, and Bi's in Bi₂Se₃ by over half.", "The gradients are those of the magnetic state, whose order, uneven filling of the orbitals or slight distortion can give a site a gradient or an asymmetry that the structure's symmetry forbids. Where it makes a site's atoms differ, the largest is given. An NQR line leaves out the hyperfine field of that order, which would split it."], "caution": "Some of these results are doubtful; see the notes after them.", "values": {"sites": {"La1": {"Vzz_1e21_V_per_m2": 14.2, "asymmetry": 0.31, "Vzz_axis": "along a", "isotope": "139La", "quadrupole_coupling_size_MHz": 70.9, "highest_NQR_line_MHz": 15.1}, "La2": {"Vzz_1e21_V_per_m2": 10.6, "asymmetry": 0.95, "Vzz_axis": "along b", "isotope": "139La", "quadrupole_coupling_size_MHz": 52.6, "highest_NQR_line_MHz": 10.2}, "La3": {"Vzz_1e21_V_per_m2": -12.8, "asymmetry": 0.43, "Vzz_axis": "towards a neighbouring Si", "isotope": "139La", "quadrupole_coupling_size_MHz": 63.7, "highest_NQR_line_MHz": 13.4}, "Sn": {"Vzz_1e21_V_per_m2": 10.4, "asymmetry": 0.24}, "Si1": {"Vzz_1e21_V_per_m2": -1.83, "asymmetry": 0.66}, "Si2": {"Vzz_1e21_V_per_m2": 2.22, "asymmetry": 0.22}, "Si3": {"Vzz_1e21_V_per_m2": -2.29, "asymmetry": 0.23}}}, "structure": {"cell": {"a": 9.837, "b": 10.24, "c": 10.957}, "sites": [["La", "8l", 0, 0.1989, 0.2725], ["La", "8m", 0.2914, 0, 0.1816], ["La", "8n", 0.2337, 0.3165, 0], ["Sn", "2a", 0, 0, 0], ["Si", "2c", 0.5, 0.5, 0], ["Si", "4h", 0, 0.382, 0.5], ["Si", "4j", 0.5, 0, 0.3909]], "relaxed_in": "r²SCAN", "starting_structure": "a calculated one from the Alexandria database"}, "ground_state": {"method": "r²SCAN", "program": "dft", "energy_above_hull_meV_per_atom": 21, "magnetic_order": "antiferromagnetic", "kind_of_order_is_decided_in_this_method": false}, "notes_on_the_results": {"notes": ["At Sn, Si1, Si2 and Si3, a coarser mesh of k-points may change the gradient by up to a quarter, or by 0.04 × 10²¹ V/m² where it is small.", "Where the asymmetry is near 1, Vzz's sign and axis say little.", "The remaining notes are on the crystal's structure and ground state.", "The magnetic order is undecided, since the lowest states are too close to rank with confidence. Only some starts reach its moments, and DFT often gives such a metal moments that the real one lacks, so this one's may not be real."]}, "run_times": {"this_property": ["r²SCAN single point with electric field gradients (18 atoms, 7×7×7 k-mesh, spin-polarised): 7.3 min on 16 vCPUs (Intel Xeon).", "r²SCAN single point with electric field gradients on a coarser k-mesh as a check (18 atoms, 192 k-points, spin-polarised): 3.7 min on 16 vCPUs (Intel Xeon).", "Together these used 2.9 vCPU-hours."]}}